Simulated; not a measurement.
{"material": "amorphous La₂O₃", "defect": "interstitial Li", "method": "These results are calculated by density functional theory, in the hybrid HSE06 unless a key names another functional. The film is modelled by 6 periodic cells, with no surface, which were chosen from 9 for a low energy and a wide gap. First the learned potential PET-MAD-S 1.6 quenched them from the melt at about 400 K/ps, with springs to keep hot anions from pairing. r²SCAN then aged each by keeping whichever of over 100 local disturbances lowered it, and r²SCAN+rVV10 relaxed it to zero stress. Plain r²SCAN then relaxed its atoms once more. Each site is a random hollow of a cell. The film only relaxes about the defect, and isn't melted or annealed with it, so an impurity that was there during growth may be bonded otherwise. The search can move the defect by a bond or more, and to another place at each charge. Our plane-wave PAW DFT code relaxed each charge at fixed volume and spin, first in r²SCAN (500 eV) from distorted starts and from the neighbouring charges' structures, and then in HSE06 (450 eV) from the best of those, at Γ. Spin–orbit coupling and zero-point motion are left out. Charged cells have Kumagai and Oba's correction, and vertical levels that of Gake et al., both in our own code, with the film's dielectric constants from perturbation theory in r²SCAN, at Γ in one to three of its cells.", "known_error": "In our tests, mostly on vacancies, H and main-group guests in oxides and nitrides, a site's thermodynamic level in HSE06 moved by 0.05 eV in VASP at the same structures (root mean square), by 0.2 in a cell four times as large, and by 0.2 with 60% more starts, which moved a mean of six sites by 0.1. Most hardly moved, and a few by 1 eV or more. Those starts moved HSE06's vertical levels by 0.4 eV, and formation energies in both HSE06 and r²SCAN by 0.2, apart from two sites in Si₃N₄. Where we compared them, HSE06's gaps of such cells lay from about 1.5 eV under measured ones (SiO₂ and AlN) to about 1 over (Nb₂O₅), so whether a level near an edge is in a real film's gap isn't settled.", "check_against_measurements": "In HSE06, eleven vertical levels in amorphous oxides were 0.9 eV from measured absorption, photoemission and detrapping energies (root mean square), which misses our bar of 0.6, though an absorption also has the attraction that these leave out. The error in a change was 1.2 eV, against 2.1 for predicting none. HSE06's thermodynamic levels in two silicate glasses failed against redox potentials in melts: under 80% of pairs were in order, and changes were worse than predicting none. A melt compensates each charge and these cells don't, and the errors follow the defect's charge, by about 1 eV for each unit.", "definitions": "A level is the Fermi level at which two relaxed charges are equal in energy, whatever barrier lies between them. A vertical level keeps the atoms of its first charge, and has no attraction between electron and hole. Each method's edges are its own highest filled and lowest empty levels of the same cell with nothing added. They can be tail states, and they and the film's own traps can lie on the miscoordinated atoms that a fast quench leaves. U is the level at which a charge gains an electron less that at which it loses one. It is given only at sites where every carrier is on or beside the defect, and the spin on the Li changes in both steps with no bond between anions made or broken, so its mean needn't be the difference of the mean levels. A carrier counts as spread if under about half of it lies in a sphere of 15 atoms' volume. So small a cell can't hold a shallow, hydrogen-like state. A state with no unpaired electron is spin-restricted. Each method has its own state of each charge, which is the lowest that it found, except that one with a spread carrier has to be 0.7 eV lower to count, and one with a carrier trapped elsewhere 0.5 eV. Charges that weren't tried can be lower, as the film itself can trap further carriers. A bond is any contact within 0.45 Å of the covalent radii's sum that no third atom bridges at over 80°. Formation energies have the Fermi level at the method's own valence edge, and exchange atoms with bcc Li. They leave out what the glass itself gained, where undoing the defect shows a gain. If the Li held all the change, its formal valence would be the charge. An atom's spin or share is that in its Voronoi cell.", "charges_tried": ["+1", "0"], "site": "6 of 6", "place_angstrom": [4.25, 7.99, 9.68], "the_host_cells_atoms_by_number_of_bonds_in_r2scan": {"La": {"5": 3, "6": 23, "7": 14, "8": 2}, "O": {"3": 3, "4": 44, "5": 16}}, "structure_before_relaxing_made_from_the_r2scan_host": {"lattice_angstrom": [[11.763, 0.133, 0.508], [0.148, 12.619, -0.641], [0.507, -0.644, 12.442]], "positions_angstrom": {"La1": [4.9, 6.65, 0.11], "La2": [3.25, 6.05, 3.95], "La3": [11.26, 0.66, 9.32], "La4": [10.27, 8.8, 2.62], "La5": [2.39, 3.33, 6.77], "La6": [8.41, 4.09, 10.87], "La7": [2.24, -0.14, 11.68], "La8": [8.56, 5.63, 2.0], "La9": [11.44, 1.19, 5.77], "La10": [11.15, 10.33, 11.17], "La11": [7.39, 9.09, 0.15], "La12": [10.57, 4.49, 8.13], "La13": [5.77, 4.69, 7.75], "La14": [5.37, 11.52, 13.13], "La15": [9.02, 0.75, 11.76], "La16": [5.88, 3.0, 1.33], "La17": [10.83, 2.67, 1.48], "La18": [8.22, 11.24, 5.18], "La19": [4.63, 0.29, 8.05], "La20": [3.09, 0.0, 4.68], "La21": [10.42, 10.08, 7.62], "La22": [5.29, 2.91, 4.64], "La23": [7.67, 7.21, 9.2], "La24": [2.41, 2.78, 2.23], "La25": [2.46, 9.59, 0.31], "La26": [1.73, 9.49, 4.25], "La27": [8.2, 12.56, 1.99], "La28": [4.46, 2.84, 10.71], "La29": [0.79, 7.15, 7.1], "La30": [11.17, 6.83, 11.3], "La31": [8.42, 7.64, 5.76], "La32": [1.03, 3.37, 10.28], "La33": [7.15, 10.84, 9.11], "La34": [8.69, 2.94, 4.54], "La35": [11.38, 5.59, 4.7], "La36": [5.13, 8.79, 6.54], "La37": [3.19, 6.36, 9.71], "La38": [1.31, 6.09, 0.81], "La39": [11.7, 11.97, 2.15], "La40": [7.97, 1.79, 7.76], "La41": [2.54, 10.24, 7.99], "La42": [5.28, 9.07, 2.79], "O43": [1.47, 4.91, 2.9], "O44": [10.33, 1.34, 3.71], "O45": [7.55, 0.8, 4.77], "O46": [3.27, 7.17, 1.8], "O47": [4.41, 1.22, 3.04], "O48": [1.11, 7.24, 4.57], "O49": [9.79, 9.48, 5.41], "O50": [9.73, 9.42, 0.28], "O51": [0.74, 4.85, 6.16], "O52": [6.69, 0.79, 0.65], "O53": [1.86, 7.25, 11.5], "O54": [3.02, 7.94, 7.86], "O55": [6.02, 2.31, 9.01], "O56": [9.95, 2.95, 6.5], "O57": [3.56, 10.74, 2.41], "O58": [0.97, 1.09, 1.41], "O59": [6.95, 3.37, 6.25], "O60": [11.13, 8.57, 9.47], "O61": [6.77, 7.31, 1.73], "O62": [8.06, 9.31, 7.71], "O63": [3.36, 11.28, 6.01], "O64": [6.32, 3.8, 12.03], "O65": [1.75, 2.03, 4.67], "O66": [10.68, 6.77, 1.2], "O67": [4.11, 1.57, 6.24], "O68": [8.5, 3.43, 0.53], "O69": [10.13, 4.22, 3.13], "O70": [8.18, 4.81, 8.68], "O71": [12.67, 11.51, 9.62], "O72": [6.72, 9.39, 4.86], "O73": [3.74, 2.07, 0.28], "O74": [3.93, 10.87, 11.56], "O75": [0.88, 9.51, 6.49], "O76": [3.46, 4.86, 11.63], "O77": [0.66, 9.4, 2.09], "O78": [10.22, 12.44, 6.68], "O79": [3.91, 8.33, 4.59], "O80": [7.13, 3.88, 3.13], "O81": [4.99, 10.53, 8.24], "O82": [4.28, 4.15, 2.76], "O83": [9.38, 6.87, 3.82], "O84": [7.45, 9.13, 10.51], "O85": [1.0, 11.84, 3.81], "O86": [10.2, 6.61, 6.96], "O87": [9.74, 0.25, 0.97], "O88": [6.65, 10.83, 1.75], "O89": [8.63, 6.46, 11.32], "O90": [9.62, 11.54, 9.63], "O91": [4.85, 8.98, 0.29], "O92": [0.86, 3.81, 0.19], "O93": [3.5, 4.12, 8.79], "O94": [6.42, 6.92, 7.04], "O95": [0.72, 11.12, -0.45], "O96": [9.54, 11.03, 2.99], "O97": [9.22, 2.01, 9.71], "O98": [11.63, 1.48, 11.48], "O99": [3.16, 1.04, 9.76], "O100": [0.98, 5.73, 9.03], "O101": [10.74, 4.51, 10.67], "O102": [6.94, -0.33, 7.74], "O103": [5.66, 6.17, 9.94], "O104": [4.16, 4.63, 5.79], "O105": [12.28, 2.61, 8.56], "Li106": [4.25, 7.99, 9.68]}}, "gap_in_hse06_ev": 4.62, "gap_in_r2scan_ev": 3.64, "levels": [{"charges": "+1/0", "above_valence_edge_in_hse06_ev": 3.97, "below_conduction_edge_in_hse06_ev": 0.66, "above_valence_edge_in_r2scan_ev": 3.61, "notes_on_hse06": ["Here a carrier lies mainly on the film's atoms beyond the defect's first neighbours at charge 0, in a trap that the film has anyway or that the defect made."]}], "states_in_hse06": [{"charge": "+1", "unpaired_electrons": 0, "lowest_of_the_charges_tried_at_fermi_levels": "below 3.97 eV", "formation_energy_in_r2scan_ev": -4.31, "correction_included_in_hse06_ev": 0.1, "bonds_of_the_added_Li": "O at 1.87, O at 1.95, O at 1.97 Å", "other_minima": [{"uncorrected_energy_over_this_in_hse06_ev": 0.12, "unpaired_electrons": 0}], "unpaired_electrons_tried_in_either_method": [0], "starts": {"HSE06": 3, "r²SCAN": 8}, "largest_force_ev_per_angstrom": 0.022, "relaxed_positions_of_atoms_that_moved_over_0.15_angstrom": {"La14": [5.32, 11.67, 13.17], "La42": [5.37, 9.18, 2.94], "O46": [3.28, 7.3, 1.72], "O53": [1.58, 7.18, 11.55], "O61": [6.56, 7.61, 1.57], "O62": [8.17, 9.23, 7.8], "O74": [4.06, 10.77, 11.54], "O81": [5.02, 10.42, 8.38], "O84": [7.0, 9.11, 10.52], "O88": [6.55, 10.78, 1.51], "O91": [3.91, 8.48, -1.01], "O103": [5.7, 5.88, 9.78], "Li106": [5.05, 9.38, 10.58]}}, {"charge": "0", "unpaired_electrons": 1, "carriers": "some trapped elsewhere in the film", "lowest_of_the_charges_tried_at_fermi_levels": "above 3.97 eV", "formation_energy_in_r2scan_ev": -0.69, "bonds_of_the_added_Li": "O at 1.90, O at 1.95, O at 2.00, O at 2.35 Å", "atoms_with_most_spin": [{"atom": "La3", "spin": 0.2, "from_the_added_atom_angstrom": 6.9, "bonds": "O at 2.31, O at 2.32, O at 2.38, O at 2.58, O at 2.59, O at 2.77 Å"}, {"atom": "La9", "spin": 0.16, "from_the_added_atom_angstrom": 8.8, "bonds": "O at 2.35, O at 2.36, O at 2.39, O at 2.42, O at 2.50 Å"}], "other_minima": [{"uncorrected_energy_over_this_in_hse06_ev": 0.51, "unpaired_electrons": 1, "carriers": "on or beside the defect"}], "unpaired_electrons_tried_in_either_method": [1], "starts": {"HSE06": 2, "r²SCAN": 22}, "largest_force_ev_per_angstrom": 0.033, "relaxed_positions_of_atoms_that_moved_over_0.15_angstrom": {"La11": [7.47, 9.15, 0.03], "La14": [5.32, 11.68, 13.19], "La23": [7.5, 7.17, 9.17], "La33": [7.28, 10.87, 9.04], "La41": [2.51, 10.34, 7.86], "La42": [5.36, 9.17, 2.93], "O45": [7.53, 0.74, 4.63], "O53": [1.58, 7.18, 11.56], "O61": [6.55, 7.62, 1.56], "O63": [3.64, 11.03, 5.9], "O81": [5.0, 10.48, 8.43], "O84": [6.99, 9.14, 10.51], "O88": [6.55, 10.8, 1.52], "O89": [8.53, 6.54, 11.23], "O91": [3.91, 8.5, -1.04], "O99": [3.28, 0.99, 9.85], "O103": [5.68, 5.87, 9.78], "O105": [12.22, 2.75, 8.69], "Li106": [5.01, 9.44, 10.53]}}]}